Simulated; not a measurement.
{"formula": "Cs4KLiFe2F12", "space_group": "R-3m", "property": "band gap", "method": {"name": "HSE06, without phonons or spin–orbit coupling", "program": "dft", "known_error": "In our tests on 44 magnetic insulators of 3d metals, HSE06 missed the measured gap, mostly an edge of absorption, by 0.7 eV on average, and was usually too wide."}, "notes": ["Excitations within a partly filled d shell can absorb light far below this gap.", "Coordinates of k are in the reciprocal axes of the conventional cell.", "The remaining notes are on the crystal's structure and ground state.", "r²SCAN+U can choose the wrong magnetic order, or give one to a crystal that really has none."], "caution": "The crystal's structure or ground state is in some doubt; see the notes after the results.", "values": {"band_gap_eV": 5.37, "gap_type": "direct", "valence_top_at": "zone-boundary point k = (0.5, 0, 0.5)", "conduction_bottom_at": "zone-boundary point k = (0.5, 0, 0.5)", "least_direct_gap_eV": 5.37, "sizes_of_the_largest_moments_within_atomic_spheres_μB": {"Fe": 4.09}}, "structure": {"cell": {"a": 6.344, "c": 30.877}, "sites": [["Cs", "6c", 0, 0, 0.1333], ["Cs", "6c", 0, 0, 0.2855], ["K", "3a", 0, 0, 0], ["Li", "3b", 0, 0, 0.5], ["Fe", "6c", 0, 0, 0.4159], ["F", "18h", 0.1384, 0.8616, 0.4565], ["F", "18h", 0.1457, 0.8543, 0.6184]], "relaxed_in": "r²SCAN+U (U = 2.5 eV on Fe)", "starting_structure": "a calculated one from the Materials Project"}, "ground_state": {"method": "r²SCAN+U", "program": "dft", "energy_above_hull_meV_per_atom": 0, "band_gap_eV": 4.02, "magnetic_order": "antiferromagnetic", "kind_of_order_is_decided_in_this_method": false}, "notes_on_the_results": {"notes": ["The remaining notes are on the crystal's structure and ground state.", "The magnetic order is undecided, since the lowest states are too close to rank with confidence.", "The gap depends on the order: in r²SCAN+U and on the same k-points, another state, with a net moment of 10.0 μB per formula unit, has a gap that is 0.08 eV narrower."]}, "run_times": {"this_property": ["HSE06 single point with band energies (20 atoms, 25 k-points, bands at 3 k-points, spin-polarised): 75 s on 16 vCPUs (AMD EPYC)."]}}